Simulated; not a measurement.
{"formula": "K3ErSi2O7", "space_group": "P6_3/mcm", "property": "electric field gradients and quadrupole couplings", "method": {"name": "r²SCAN", "program": "our DFT code", "known_error": "In our tests on 74 crystals, 83 quadrupole couplings of various elements lay typically 10% from the measured ones, and within 25% four times in five, though small ones can be far off."}, "notes": ["The gradients are for atoms at rest. Vzz is the tensor's principal value of largest size. A coupling is the size of eQVzz/h, for the isotope's tabulated quadrupole moment Q (Stone, IAEA, INDC(NDS)-0833, 2021). A site's number counts its element's sites in the structure's order.", "Any hyperfine field from the 4f moments of Er is left out.", "The remaining notes are on the crystal's structure and ground state.", "Er is calculated as trivalent, with its 4f electrons held in the core, so their moment and levels are left out. Its PAW file is pslibrary's, regenerated with an added f projector that was set by agreement with VASP.", "The gap in r²SCAN is usually too narrow, but the 4f levels that are left out, above all Pr's and Tb's, can really lie inside a wide gap, and make the real one narrower still."], "caution": "The crystal's structure or ground state is in some doubt; see the notes after the results.", "structure": {"cell": {"a": 9.802, "c": 14.283}, "sites": [["K", "2b", 0, 0, 0], ["K", "4c", "1/3", "2/3", 0.25], ["K", "12k", 0.332, 0, 0.0908], ["Er", "2a", 0, 0, 0.25], ["Er", "4d", "1/3", "2/3", 0], ["Si", "12k", 0.3421, 0, 0.6426], ["O", "6g", 0.5905, 0, 0.25], ["O", "12k", 0.1768, 0, 0.6484], ["O", "24l", 0.1561, 0.4781, 0.5911]], "relaxed_in": "r²SCAN", "starting_structure": "a measured one from the Crystallography Open Database"}, "values": {"sites": {"K1": {"Vzz_1e21_V_per_m2": -5.32, "asymmetry": 0.0, "Vzz_axis": "along c", "isotope": "39K", "quadrupole_coupling_size_MHz": 7.75, "highest_NQR_line_MHz": 3.88}, "K2": {"Vzz_1e21_V_per_m2": -2.38, "asymmetry": 0.0, "Vzz_axis": "along c", "isotope": "39K", "quadrupole_coupling_size_MHz": 3.47, "highest_NQR_line_MHz": 1.74}, "K3": {"Vzz_1e21_V_per_m2": 4.13, "asymmetry": 0.69, "Vzz_axis": "at 89° to its shortest bond (to O)", "isotope": "39K", "quadrupole_coupling_size_MHz": 6.02, "highest_NQR_line_MHz": 3.24}, "Er1": {"Vzz_1e21_V_per_m2": null}, "Er2": {"Vzz_1e21_V_per_m2": null}, "Si": {"Vzz_1e21_V_per_m2": 2.66, "asymmetry": 0.19}, "O1": {"Vzz_1e21_V_per_m2": 6.89, "asymmetry": 0.5, "isotope": "17O", "quadrupole_coupling_size_MHz": 4.27, "highest_NQR_line_MHz": 1.22}, "O2": {"Vzz_1e21_V_per_m2": 4.07, "asymmetry": 0.07, "isotope": "17O", "quadrupole_coupling_size_MHz": 2.52, "highest_NQR_line_MHz": 0.755}, "O3": {"Vzz_1e21_V_per_m2": 4.18, "asymmetry": 0.11, "isotope": "17O", "quadrupole_coupling_size_MHz": 2.59, "highest_NQR_line_MHz": 0.774}}}, "ground_state": {"method": "r²SCAN", "program": "our DFT code", "energy_above_hull_meV_per_atom": 0, "magnetic_order_without_4f_moments": "none"}, "notes_on_the_results": {"notes": ["In 10²¹ V/m², Vzz comes out as −18.7 (asymmetry 0.00) at Er1 and −1.43 (asymmetry 0.00) at Er2. That isn't given as a value, since the 4f electrons are frozen as a round shell, which leaves out their own gradient.", "The remaining notes are on the crystal's structure and ground state.", "Learned potentials relaxed some other structures of this formula and put them higher, and DFT didn't calculate them, so one may still be lower."]}, "run_times": {"this_property": ["Our DFT code, r²SCAN single point with electric field gradients (78 atoms, 48 k-points): 32 s on 16 vCPUs (AMD EPYC)."]}}